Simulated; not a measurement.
{"material": "amorphous Si₂N₂O", "defect": "W in place of Si", "method": "These results are calculated by density functional theory, in the hybrid HSE06 unless a key names another functional. The film is modelled by 6 periodic cells, with no surface, which were chosen from 32 for a low energy, a wide gap and few dangling bonds. First the learned potential PET-MAD-S 1.6 quenched 1 from the melt at about 60 K/ps, with springs to keep hot anions from pairing; learned NEP potentials quenched 5 from the melt at about 4 K/ps and a chosen density, with springs against gas molecules, and the learned PET-MAD-S 1.6 annealed those. r²SCAN then aged each by keeping whichever of over 100 local disturbances lowered it, and r²SCAN+rVV10 relaxed it to zero stress. Plain r²SCAN then relaxed its atoms once more. Each site is a random Si atom of a cell. The film only relaxes about the defect, and isn't melted or annealed with it, so an impurity that was there during growth may be bonded otherwise. Our plane-wave PAW DFT code relaxed each charge at fixed volume and spin, first in r²SCAN (500 eV) from distorted starts and from the neighbouring charges' structures, and then in HSE06 (450 eV) from the best of those, at the k-point (¼, ¼, ¼), with Γ too for the band edges. Spin–orbit coupling and zero-point motion are left out. Charged cells have Kumagai and Oba's correction, and vertical levels that of Gake et al., both in our own code, with the film's dielectric constants from perturbation theory in r²SCAN, at Γ in one to three of its cells.", "known_error": "In our tests, mostly on vacancies, H and main-group guests in oxides and nitrides, a site's thermodynamic level in HSE06 moved by 0.05 eV in VASP at the same structures (root mean square), by 0.2 in a cell four times as large, and by 0.2 with 60% more starts, which moved a mean of six sites by 0.1. Most hardly moved, and a few by 1 eV or more. Those starts moved HSE06's vertical levels by 0.4 eV, and formation energies in both HSE06 and r²SCAN by 0.2, apart from two sites in Si₃N₄. Where we compared them, HSE06's gaps of such cells lay from about 1.5 eV under measured ones (SiO₂ and AlN) to about 1 over (Nb₂O₅), so whether a level near an edge is in a real film's gap isn't settled.", "check_against_measurements": "We found no measured level of an identified defect in an amorphous nitride. In HSE06, eleven vertical levels in amorphous oxides were 0.9 eV from measured absorption, photoemission and detrapping energies (root mean square), which misses our bar of 0.6, though an absorption also has the attraction that these leave out. The error in a change was 1.2 eV, against 2.1 for predicting none. HSE06's thermodynamic levels in two silicate glasses failed against redox potentials in melts: under 80% of pairs were in order, and changes were worse than predicting none. A melt compensates each charge and these cells don't, and the errors follow the defect's charge, by about 1 eV for each unit.", "definitions": "A level is the Fermi level at which two relaxed charges are equal in energy, whatever barrier lies between them. A vertical level keeps the atoms of its first charge, and has no attraction between electron and hole. Each method's edges are its own highest filled and lowest empty levels of the same cell with nothing added. They can be tail states, and they and the film's own traps can lie on the miscoordinated atoms that a fast quench leaves. U is the level at which a charge gains an electron less that at which it loses one. It is given only at sites where every carrier is on or beside the defect, and the spin on the W changes in both steps with no bond between anions made or broken, so its mean needn't be the difference of the mean levels. A carrier counts as spread if under about half of it lies in a sphere of 15 atoms' volume. So small a cell can't hold a shallow, hydrogen-like state. A state with no unpaired electron is spin-restricted. Each method has its own state of each charge, which is the lowest that it found, except that one with a spread carrier has to be 0.7 eV lower to count, and one with a carrier trapped elsewhere 0.5 eV. Charges that weren't tried can be lower, as the film itself can trap further carriers. A bond is any contact within 0.45 Å of the covalent radii's sum that no third atom bridges at over 80°. Formation energies have the Fermi level at the method's own valence edge, and exchange atoms with bcc W and Si. They leave out what the glass itself gained, where undoing the defect shows a gain. If the W held all the change, its formal valence would be the charge plus 4. An atom's spin or share is that in its Voronoi cell.", "charges_tried": ["+2", "+1", "0", "−1"], "site": "6 of 6", "place_angstrom": [5.02, 3.87, 6.34], "bonds_of_the_Si_that_was_there_in_r2scan": "O at 1.60, O at 1.61, O at 1.63, N at 1.76 Å", "the_host_cells_atoms_by_number_of_bonds_in_r2scan": {"N": {"3": 44}, "O": {"2": 20, "3": 2}, "Si": {"4": 42, "5": 2}}, "structure_before_relaxing_made_from_the_r2scan_host": {"lattice_angstrom": [[10.602, 0.083, -0.054], [0.084, 11.062, -0.032], [-0.054, -0.032, 10.816]], "positions_angstrom": {"N1": [1.18, 4.73, 6.43], "N2": [1.58, 5.72, 3.87], "N3": [7.95, 3.45, 2.6], "N4": [6.39, 2.63, 0.89], "N5": [0.71, 10.54, 4.69], "N6": [7.68, 6.04, 6.36], "N7": [5.09, 1.87, 3.32], "N8": [0.5, 0.35, 10.41], "N9": [1.75, 10.67, 7.6], "N10": [3.73, 3.99, 5.15], "N11": [10.57, 3.55, 3.62], "N12": [10.17, 7.51, 6.52], "N13": [0.47, 1.92, 6.33], "N14": [1.13, 6.64, 10.46], "N15": [5.77, 1.3, 9.47], "N16": [9.42, 2.08, 1.14], "N17": [5.32, 9.5, 9.59], "N18": [10.58, 5.58, 1.64], "N19": [3.13, 9.51, 5.32], "N20": [6.38, 7.42, 2.72], "N21": [7.07, 0.59, 7.64], "N22": [2.62, 10.17, 10.61], "N23": [6.09, 7.38, 8.45], "N24": [8.04, 8.15, 4.47], "N25": [5.72, 9.97, 3.44], "N26": [0.22, 8.9, 9.09], "N27": [7.38, 8.5, 0.16], "N28": [8.34, 10.9, 10.56], "N29": [8.08, 9.09, 7.98], "N30": [3.73, 8.57, 7.42], "N31": [8.54, 4.3, 10.58], "N32": [3.04, 10.73, 2.77], "N33": [9.77, 10.49, 6.89], "N34": [2.86, 6.34, 1.61], "N35": [1.71, 4.02, 0.22], "N36": [4.87, 0.29, 1.04], "N37": [4.46, 8.61, 1.33], "N38": [9.27, 6.07, 4.09], "N39": [8.59, 10.11, 2.65], "N40": [3.58, 7.42, 9.87], "N41": [3.68, 2.65, 10.72], "N42": [8.71, 1.93, 9.42], "N43": [9.44, 1.37, 3.97], "N44": [8.12, 6.32, 1.61], "O45": [0.46, 10.69, 2.09], "O46": [4.87, 2.58, 7.28], "O47": [5.35, 7.4, 5.78], "O48": [2.03, 2.79, 8.4], "O49": [5.41, 4.29, 3.02], "O50": [7.57, 10.56, 5.29], "O51": [3.0, 5.02, 9.05], "O52": [4.33, 0.14, 7.2], "O53": [5.16, 5.25, 7.16], "O54": [7.67, 3.92, 7.96], "O55": [6.46, 3.69, 5.6], "O56": [5.51, 6.3, 0.45], "O57": [1.63, 7.01, 8.02], "O58": [2.65, 6.65, 5.86], "O59": [9.03, 3.58, 5.77], "O60": [1.61, 8.43, 3.27], "O61": [1.81, 1.58, 1.53], "O62": [2.93, 3.52, 2.62], "O63": [3.9, 7.56, 3.81], "O64": [10.26, 3.92, 8.35], "O65": [10.0, 8.79, 0.72], "O66": [9.3, 6.73, 10.06], "Si67": [0.99, 6.46, 6.71], "Si68": [0.83, 3.27, 7.41], "Si69": [1.46, 5.56, 0.87], "Si70": [4.6, 0.22, 2.77], "Si71": [0.49, 0.11, 6.39], "Si72": [4.19, 3.35, 3.59], "Si73": [10.58, 5.25, 3.33], "Si74": [7.97, 6.9, 3.22], "Si75": [5.09, 8.48, 2.91], "Si76": [1.33, 10.3, 9.33], "Si77": [4.08, 7.1, 0.64], "Si78": [2.56, 2.9, 1.18], "Si79": [10.09, 2.6, 5.0], "Si80": [8.82, 3.58, 9.04], "Si81": [7.42, 0.81, 9.34], "Si82": [8.55, 9.61, 0.88], "Si83": [2.66, 3.58, 9.68], "Si84": [7.76, 4.31, 6.38], "Si85": [2.15, 9.88, 3.95], "Si86": [10.47, 7.86, 10.28], "Si87": [4.6, 8.18, 8.77], "Si88": [8.03, 3.11, 0.84], "Si89": [3.24, 10.12, 6.94], "Si90": [9.8, 8.94, 7.67], "Si91": [5.43, 1.14, 7.81], "Si92": [4.38, 9.95, 0.17], "Si93": [2.38, 5.04, 5.22], "Si94": [8.05, 10.49, 6.83], "Si95": [1.72, 11.09, 1.07], "Si96": [9.41, 2.57, 2.75], "Si97": [3.81, 7.97, 5.78], "Si98": [6.9, 8.67, 9.28], "Si99": [6.31, 2.99, 2.57], "Si100": [2.34, 6.48, 9.31], "Si101": [8.84, 7.02, 5.48], "Si102": [10.1, 10.91, 3.35], "Si103": [6.14, 6.57, 6.96], "Si104": [2.43, 7.05, 3.11], "Si105": [5.16, 1.74, 0.12], "Si106": [7.42, 9.69, 3.92], "Si107": [9.22, 5.72, 0.52], "Si108": [6.75, 7.16, 1.07], "Si109": [9.57, 1.02, 10.62], "W110": [5.02, 3.87, 6.34]}}, "gap_in_hse06_ev": 4.62, "gap_in_r2scan_ev": 3.67, "levels": [{"charges": "+2/+1", "above_valence_edge_in_hse06_ev": 0.2, "below_conduction_edge_in_hse06_ev": 4.42, "above_valence_edge_in_r2scan_ev": -0.26}, {"charges": "+1/0", "above_valence_edge_in_hse06_ev": 1.91, "below_conduction_edge_in_hse06_ev": 2.71, "above_valence_edge_in_r2scan_ev": 1.36}, {"charges": "0/−1", "above_valence_edge_in_hse06_ev": 3.13, "below_conduction_edge_in_hse06_ev": 1.49, "above_valence_edge_in_r2scan_ev": 2.32}], "vertical_levels": [{"from_charge": "+2", "to_charge": "+1", "above_valence_edge_in_hse06_ev": 1.25, "below_conduction_edge_in_hse06_ev": 3.37}, {"from_charge": "+1", "to_charge": "+2", "above_valence_edge_in_hse06_ev": -0.77, "below_conduction_edge_in_hse06_ev": 5.39, "notes_on_hse06": ["Here it lies within the valence band."]}, {"from_charge": "+1", "to_charge": "0", "above_valence_edge_in_hse06_ev": 2.97, "below_conduction_edge_in_hse06_ev": 1.65}, {"from_charge": "0", "to_charge": "+1", "above_valence_edge_in_hse06_ev": 0.85, "below_conduction_edge_in_hse06_ev": 3.77}, {"from_charge": "0", "to_charge": "−1", "above_valence_edge_in_hse06_ev": 5.02, "below_conduction_edge_in_hse06_ev": -0.4, "notes_on_hse06": ["Here it lies within the conduction band."]}, {"from_charge": "−1", "to_charge": "0", "above_valence_edge_in_hse06_ev": 1.26, "below_conduction_edge_in_hse06_ev": 3.35}], "u_by_charge_in_hse06_ev": {"+1": 1.71, "0": 1.21}, "states_in_hse06": [{"charge": "+2", "unpaired_electrons": 0, "lowest_of_the_charges_tried_at_fermi_levels": "below 0.20 eV", "formation_energy_in_r2scan_ev": 4.38, "correction_included_in_hse06_ev": 1.54, "bonds_of_the_added_W": "O at 1.75, O at 1.75, O at 1.76, N at 1.89 Å", "other_minima": [{"uncorrected_energy_over_this_in_hse06_ev": -0.26, "unpaired_electrons": 2, "carriers": "some trapped elsewhere in the film"}], "unpaired_electrons_tried_in_either_method": [0, 2], "starts": {"HSE06": 2, "r²SCAN": 15}, "largest_force_ev_per_angstrom": 0.027, "relaxed_positions_of_atoms_that_moved_over_0.15_angstrom": {"O46": [4.92, 2.42, 7.37], "O55": [6.61, 3.74, 5.56], "Si84": [7.96, 4.4, 6.44], "Si91": [5.45, 0.88, 7.94], "Si103": [6.27, 6.72, 6.98]}}, {"charge": "+1", "unpaired_electrons": 1, "carriers": "on or beside the defect", "lowest_of_the_charges_tried_at_fermi_levels": "above 0.20 eV and below 1.91 eV", "formation_energy_in_r2scan_ev": 4.13, "correction_included_in_hse06_ev": 0.47, "bonds_of_the_added_W": "O at 1.77, O at 1.80, O at 1.82, N at 1.95 Å", "atoms_with_most_spin": [{"atom": "W110", "spin": 0.7}], "unpaired_electrons_tried_in_either_method": [1], "starts": {"HSE06": 1, "r²SCAN": 10}, "largest_force_ev_per_angstrom": 0.032, "relaxed_positions_of_atoms_that_moved_over_0.15_angstrom": {"N10": [3.53, 3.94, 5.04], "O46": [4.88, 2.28, 7.29], "O52": [4.35, -0.05, 7.25], "O53": [5.21, 5.41, 7.14], "Si84": [7.88, 4.39, 6.44], "Si91": [5.46, 0.86, 7.92], "Si93": [2.25, 5.05, 5.15], "Si103": [6.24, 6.73, 6.93]}}, {"charge": "0", "unpaired_electrons": 2, "carriers": "on or beside the defect", "lowest_of_the_charges_tried_at_fermi_levels": "above 1.91 eV and below 3.13 eV", "formation_energy_in_r2scan_ev": 5.48, "bonds_of_the_added_W": "O at 1.81, O at 1.87, O at 1.91, N at 1.98 Å", "atoms_with_most_spin": [{"atom": "W110", "spin": 1.43}, {"atom": "O55", "spin": 0.13, "from_the_added_atom_angstrom": 1.9, "bonds": "Si at 1.62, W at 1.91 Å"}, {"atom": "O53", "spin": 0.12, "from_the_added_atom_angstrom": 1.9, "bonds": "Si at 1.62, W at 1.87 Å"}], "other_minima": [{"uncorrected_energy_over_this_in_hse06_ev": 0.38, "unpaired_electrons": 0}], "unpaired_electrons_tried_in_either_method": [0, 2], "starts": {"HSE06": 2, "r²SCAN": 14}, "largest_force_ev_per_angstrom": 0.039, "relaxed_positions_of_atoms_that_moved_over_0.15_angstrom": {"N10": [3.45, 3.87, 4.99], "N15": [5.83, 1.16, 9.56], "O46": [4.72, 2.32, 7.56], "O52": [4.42, -0.07, 7.2], "O53": [5.3, 5.36, 7.27], "O62": [2.95, 3.58, 2.46], "Si91": [5.44, 0.91, 7.93], "Si93": [2.24, 5.02, 5.14], "W110": [4.78, 3.76, 6.45]}}, {"charge": "−1", "unpaired_electrons": 1, "carriers": "on or beside the defect", "lowest_of_the_charges_tried_at_fermi_levels": "above 3.13 eV", "formation_energy_in_r2scan_ev": 7.8, "correction_included_in_hse06_ev": 0.08, "bonds_of_the_added_W": "O at 1.83, O at 1.89, O at 1.91, N at 2.00 Å", "atoms_with_most_spin": [{"atom": "W110", "spin": 0.79}], "other_minima": [{"uncorrected_energy_over_this_in_hse06_ev": 0.19, "unpaired_electrons": 3, "carriers": "some trapped elsewhere in the film"}], "unpaired_electrons_tried_in_either_method": [1, 3], "starts": {"HSE06": 2, "r²SCAN": 18}, "largest_force_ev_per_angstrom": 0.047, "relaxed_positions_of_atoms_that_moved_over_0.15_angstrom": {"N7": [5.07, 1.73, 3.26], "N10": [3.17, 3.22, 4.96], "N41": [3.62, 2.55, 10.58], "O46": [4.76, 2.55, 7.49], "O49": [5.26, 4.14, 3.24], "O58": [2.41, 7.01, 5.75], "O62": [3.01, 3.52, 2.37], "Si72": [4.02, 3.06, 3.52], "Si78": [2.51, 2.85, 1.02], "Si93": [2.46, 4.79, 5.26], "W110": [4.65, 3.83, 6.17]}}]}